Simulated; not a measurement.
{"formula": "HgCdSe2", "space_group": "Pmn2_1", "property": "second-order optical susceptibility", "method": {"name": "r²SCAN perturbation theory to third order, for the electrons at low frequency with the ions held, on the structure from r²SCAN+rVV10", "program": "The DFT code, with our own scripts for the figures over directions", "known_error": "The error of these figures isn't known, since our tests against measurement counted no such run."}, "notes": ["The response has local fields but no excitons, and keeps r²SCAN's own gap, which is about 0.2 eV on its k-mesh, though a mesh can miss the band edges.", "The remaining notes are on the crystal's structure and ground state.", "With spin–orbit coupling a gap in r²SCAN+rVV10 is usually too narrow, so it needn't be nearer the real one than the gap without."], "caution": "Some of these results are doubtful; see the notes after them.", "structure": {"cell": {"a": 4.333, "b": 8.648, "c": 6.125}, "sites": [["Hg", "2a", 0, 0.1281, 0], ["Cd", "2a", 0, 0.6259, -0.0004], ["Se", "2a", 0, 0.3781, 0.2531], ["Se", "2a", 0, 0.8751, 0.2482]], "relaxed_in": "r²SCAN+rVV10", "starting_structure": "a calculated one from the Alexandria database"}, "values": {"powder_d_pm_per_V": null, "largest_d_with_pump_and_harmonic_polarised_alike_pm_per_V": null}, "ground_state": {"method": "r²SCAN+rVV10", "program": "dft", "energy_above_hull_meV_per_atom": 16, "magnetic_order": "none"}, "notes_on_the_results": {"notes": ["This run failed a check, so its figures are only in these notes, as calculated, and aren't given as values. In r²SCAN+rVV10 the gap is only 0.11 eV, under our limit of 0.3 eV, below which a response of third order may be far off. In r²SCAN+rVV10 the least direct gap is only 0.11 eV, under our limit of 0.7 eV, below which a response of third order depends strongly on the gap, and may not be converged.", "d = χ⁽²⁾/2 in pm/V, with x, y and z along a, b and c: d₃₂ = +371, d₃₃ = +264, d₃₁ = −155, and symmetry gives the rest.", "Kurtz and Perry's root mean square over orientations, as for a powder, is 284 pm/V. With the pump and its harmonic polarised alike, d reaches 491 pm/V, at θ = 49° from z and φ = 90° from x.", "The electrons' refractive index at low frequency is 3.317 for light polarised along a, 3.203 along b and 3.204 along c. Miller's ratio, the powder's d over the cube of the mean susceptibility of 9.51, is 0.330 pm/V. The run bounds its own numerical error at 2.49 pm/V in an entry of d.", "Spin–orbit coupling, which this response leaves out, closes the crystal's calculated gap, and if it closes the real one these values don't hold.", "The remaining notes are on the crystal's structure and ground state.", "In r²SCAN+rVV10, a gap as narrow as this crystal's is often half the real one, or less."]}, "run_times": {"this_property": ["r²SCAN DFPT Raman tensors and χ⁽²⁾ with their ground state (8 atoms, 72 k-points, 1,936-point k-mesh for the density and further k-points of its own for the field's response): 21 min on 16 vCPUs (Intel Xeon)."]}}